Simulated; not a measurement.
{"material": "amorphous HfO₂", "defect": "Ru in place of Hf", "method": "These results are calculated by density functional theory, in the hybrid HSE06 unless a key names another functional. The film is modelled by 6 periodic cells, with no surface, which were chosen from 12 for a low energy and a wide gap. First the learned potential PET-MAD-S 1.6 quenched them from the melt at about 70 K/ps, with springs to keep hot anions from pairing. r²SCAN then aged each by keeping whichever of over 100 local disturbances lowered it, and r²SCAN+rVV10 relaxed it to zero stress. Plain r²SCAN then relaxed its atoms once more. Each site is a random Hf atom of a cell. The film only relaxes about the defect, and isn't melted or annealed with it, so an impurity that was there during growth may be bonded otherwise. Our plane-wave PAW DFT code relaxed each charge at fixed volume and spin, first in r²SCAN (500 eV) from distorted starts and from the neighbouring charges' structures, and then in HSE06 (450 eV) from the best of those, and at some sites also from the bond that two holes make in the cell with nothing added, at Γ. Spin–orbit coupling and zero-point motion are left out. Charged cells have Kumagai and Oba's correction, and vertical levels that of Gake et al., both in our own code, with the film's dielectric constants from perturbation theory in r²SCAN, at Γ in one to three of its cells. A carrier that is trapped away from the defect gets a point charge of its own, even in a neutral cell. Where such a neutral has one pair and no spin, the defect's point charge is shifted by the dipole of the ions' moves. With a distant carrier the correction is rough, and can be off by more than the error stated below.", "known_error": "In our tests, mostly on vacancies, H and main-group guests in oxides and nitrides, a site's thermodynamic level in HSE06 moved by 0.05 eV in VASP at the same structures (root mean square), by 0.2 in a cell four times as large, and by 0.2 with 60% more starts, which moved a mean of six sites by 0.1. Most hardly moved, and a few by 1 eV or more. Those starts moved HSE06's vertical levels by 0.4 eV, and formation energies in both HSE06 and r²SCAN by 0.2, apart from two sites in Si₃N₄. Where we compared them, HSE06's gaps of such cells lay from about 1.5 eV under measured ones (SiO₂ and AlN) to about 1 over (Nb₂O₅), so whether a level near an edge is in a real film's gap isn't settled.", "check_against_measurements": "In HSE06, eleven vertical levels in amorphous oxides were 0.9 eV from measured absorption, photoemission and detrapping energies (root mean square), which misses our bar of 0.6, though an absorption also has the attraction that these leave out. The error in a change was 1.2 eV, against 2.1 for predicting none. HSE06's thermodynamic levels in two silicate glasses failed against redox potentials in melts: under 80% of pairs were in order, and changes were worse than predicting none. A melt compensates each charge and these cells don't, and the errors follow the defect's charge, by about 1 eV for each unit.", "definitions": "A level is the Fermi level at which two relaxed charges are equal in energy, whatever barrier lies between them. A vertical level keeps the atoms of its first charge, and has no attraction between electron and hole. Each method's edges are its own highest filled and lowest empty levels of the same cell with nothing added. They can be tail states, and they and the film's own traps can lie on the miscoordinated atoms that a fast quench leaves. U is the level at which a charge gains an electron less that at which it loses one. It is given only at sites where every carrier is on or beside the defect, and the spin on the Ru changes in both steps with no bond between anions made or broken, so its mean needn't be the difference of the mean levels. A carrier counts as spread if under about half of it lies in a sphere of 15 atoms' volume. So small a cell can't hold a shallow, hydrogen-like state. A state with no unpaired electron is spin-restricted. Each method has its own state of each charge, which is the lowest that it found before any correction, except that one with a spread carrier has to be 0.7 eV lower to count, and one with a carrier trapped elsewhere 0.5 eV. Charges that weren't tried can be lower, as the film itself can trap further carriers. A bond is any contact within 0.45 Å of the covalent radii's sum that no third atom bridges at over 80°. But two cations, or two anions, that have two N or O neighbours in common count as bonded only if they share a filled orbital near the gap. Formation energies have the Fermi level at the method's own valence edge, and exchange atoms with hcp Ru and hcp Hf. They leave out what the glass itself gained, where undoing the defect shows a gain. If the Ru held all the change, its formal valence would be the charge plus 4.", "charges_tried": ["+2", "+1", "0", "−1", "−2"], "sites": 6, "levels": [{"charges": "+2/+1", "above_valence_edge_in_hse06_ev": null, "below_conduction_edge_in_hse06_ev": null, "above_valence_edge_by_site_in_hse06_ev": [1.76, 0.82, 1.05, null, 0.88, 0.68], "above_valence_edge_where_all_carriers_are_on_or_beside_the_defect_in_hse06_ev": null, "above_valence_edge_in_r2scan_ev": null, "notes_on_hse06": ["At 3 of the 6 sites a carrier lies mainly on the film's atoms beyond the defect's first neighbours at charge +2, in a trap that the film has anyway or that the defect made.", "At 1 of the 6 sites there is no value, as at charge +2 two holes may do better in the bond that they make in the cell with nothing added, which the search didn't settle."]}, {"charges": "+1/0", "above_valence_edge_in_hse06_ev": {"mean": 1.84, "standard_deviation": 0.23, "sites": 6}, "below_conduction_edge_in_hse06_ev": {"mean": 3.78, "standard_deviation": 0.16, "sites": 6}, "above_valence_edge_by_site_in_hse06_ev": [1.71, 1.65, 2.26, 1.78, 1.94, 1.68], "above_valence_edge_in_r2scan_ev": {"mean": 1.37, "standard_deviation": 0.19, "sites": 6}}, {"charges": "0/−1", "above_valence_edge_in_hse06_ev": {"mean": 2.81, "standard_deviation": 0.33, "sites": 6}, "below_conduction_edge_in_hse06_ev": {"mean": 2.8, "standard_deviation": 0.25, "sites": 6}, "above_valence_edge_by_site_in_hse06_ev": [2.62, 2.51, 3.05, 2.7, 3.37, 2.63], "above_valence_edge_in_r2scan_ev": {"mean": 2.19, "standard_deviation": 0.3, "sites": 6}}, {"charges": "−1/−2", "above_valence_edge_in_hse06_ev": {"mean": 3.47, "standard_deviation": 0.22, "sites": 6}, "below_conduction_edge_in_hse06_ev": {"mean": 2.14, "standard_deviation": 0.14, "sites": 6}, "above_valence_edge_by_site_in_hse06_ev": [3.72, 3.1, 3.59, 3.42, 3.63, 3.39], "above_valence_edge_in_r2scan_ev": {"mean": 2.74, "standard_deviation": 0.19, "sites": 6}}, {"charges": "+2/0", "above_valence_edge_in_hse06_ev": null, "below_conduction_edge_in_hse06_ev": null, "above_valence_edge_by_site_in_hse06_ev": [1.74, 1.23, 1.66, null, 1.41, 1.18], "above_valence_edge_where_all_carriers_are_on_or_beside_the_defect_in_hse06_ev": null, "above_valence_edge_in_r2scan_ev": null, "notes_on_hse06": ["At 3 of the 6 sites a carrier lies mainly on the film's atoms beyond the defect's first neighbours at charge +2, in a trap that the film has anyway or that the defect made.", "At 1 of the 6 sites there is no value, as at charge +2 two holes may do better in the bond that they make in the cell with nothing added, which the search didn't settle."]}], "vertical_levels": [{"from_charge": "+2", "to_charge": "+1", "above_valence_edge_in_hse06_ev": null, "below_conduction_edge_in_hse06_ev": null, "above_valence_edge_by_site_in_hse06_ev": [null, 2.07, 2.0, null, null, null], "notes_on_hse06": ["At 4 of the 6 sites there is no value, as a carrier lay away from the defect, the orbital nearest the gap wasn't the defect's, the changed state wasn't found on it, a calculation failed, or a relaxed state is in doubt. Any mean leaves such sites out."]}, {"from_charge": "+1", "to_charge": "+2", "above_valence_edge_in_hse06_ev": {"mean": -0.13, "standard_deviation": 0.29, "sites": 3}, "below_conduction_edge_in_hse06_ev": {"mean": 5.74, "standard_deviation": 0.23, "sites": 3}, "above_valence_edge_by_site_in_hse06_ev": [-0.38, -0.21, 0.18, null, null, null], "notes_on_hse06": ["At 2 of the 6 sites it lies within the valence band.", "At 3 of the 6 sites there is no value, as a carrier lay away from the defect, the orbital nearest the gap wasn't the defect's, the changed state wasn't found on it, a calculation failed, or a relaxed state is in doubt. Any mean leaves such sites out."]}, {"from_charge": "+1", "to_charge": "0", "above_valence_edge_in_hse06_ev": {"mean": 2.75, "standard_deviation": 0.24, "sites": 6}, "below_conduction_edge_in_hse06_ev": {"mean": 2.86, "standard_deviation": 0.16, "sites": 6}, "above_valence_edge_by_site_in_hse06_ev": [2.61, 2.58, 3.18, 2.65, 2.91, 2.6]}, {"from_charge": "0", "to_charge": "+1", "above_valence_edge_in_hse06_ev": {"mean": 0.94, "standard_deviation": 0.19, "sites": 6}, "below_conduction_edge_in_hse06_ev": {"mean": 4.68, "standard_deviation": 0.12, "sites": 6}, "above_valence_edge_by_site_in_hse06_ev": [0.86, 0.75, 1.28, 0.91, 1.02, 0.8]}, {"from_charge": "0", "to_charge": "−1", "above_valence_edge_in_hse06_ev": {"mean": 3.69, "standard_deviation": 0.17, "sites": 6}, "below_conduction_edge_in_hse06_ev": {"mean": 1.92, "standard_deviation": 0.11, "sites": 6}, "above_valence_edge_by_site_in_hse06_ev": [3.56, 3.59, 4.01, 3.57, 3.79, 3.64]}, {"from_charge": "−1", "to_charge": "0", "above_valence_edge_in_hse06_ev": {"mean": 1.63, "standard_deviation": 0.25, "sites": 6}, "below_conduction_edge_in_hse06_ev": {"mean": 3.98, "standard_deviation": 0.19, "sites": 6}, "above_valence_edge_by_site_in_hse06_ev": [1.71, 1.21, 1.91, 1.8, 1.51, 1.65]}, {"from_charge": "−1", "to_charge": "−2", "above_valence_edge_in_hse06_ev": {"mean": 4.54, "standard_deviation": 0.18, "sites": 6}, "below_conduction_edge_in_hse06_ev": {"mean": 1.07, "standard_deviation": 0.17, "sites": 6}, "above_valence_edge_by_site_in_hse06_ev": [4.63, 4.28, 4.58, 4.79, 4.58, 4.4]}, {"from_charge": "−2", "to_charge": "−1", "above_valence_edge_in_hse06_ev": {"mean": 2.51, "standard_deviation": 0.36, "sites": 6}, "below_conduction_edge_in_hse06_ev": {"mean": 3.11, "standard_deviation": 0.28, "sites": 6}, "above_valence_edge_by_site_in_hse06_ev": [2.48, 1.96, 2.59, 2.55, 3.09, 2.38]}], "u_by_charge_in_hse06_ev": {"+1": null, "0": {"mean": 0.98, "standard_deviation": 0.23, "sites": 6}, "−1": {"mean": 0.66, "standard_deviation": 0.28, "sites": 6}}, "states_in_hse06": [{"charge": "+2", "sites_by_where_its_carriers_lie": null, "sites_where_it_is_the_lowest_of_the_charges_tried_somewhere_in_the_gap": 5, "sites_where_the_lowest_charge_is_unknown_as_one_has_no_energy": 1, "sites_by_unpaired_electrons": null, "sites_by_element_with_most_spin": null, "sites_with_a_new_bond_between_anions": null, "spin_on_the_added_Ru_where_the_state_has_unpaired_electrons": null, "bonds_of_the_added_Ru": null, "formation_energy_in_r2scan_ev": null}, {"charge": "+1", "sites_by_where_its_carriers_lie": {"on or beside the defect": 6}, "sites_where_it_is_the_lowest_of_the_charges_tried_somewhere_in_the_gap": 4, "sites_where_the_lowest_charge_is_unknown_as_one_has_no_energy": 1, "sites_by_unpaired_electrons": {"3": 6}, "sites_by_element_with_most_spin": {"Ru": 6}, "spin_on_the_added_Ru_where_the_state_has_unpaired_electrons": {"mean": 2.03, "standard_deviation": 0.06, "sites": 6}, "bonds_of_the_added_Ru": {"O": {"mean_number": 6.0, "mean_length_angstrom": 1.95}}, "formation_energy_in_r2scan_ev": {"mean": 7.49, "standard_deviation": 0.35, "sites": 6}}, {"charge": "0", "sites_by_where_its_carriers_lie": {"on or beside the defect": 6}, "sites_where_it_is_the_lowest_of_the_charges_tried_somewhere_in_the_gap": 5, "sites_where_the_lowest_charge_is_unknown_as_one_has_no_energy": 1, "sites_by_unpaired_electrons": {"2": 6}, "sites_by_element_with_most_spin": {"Ru": 6}, "spin_on_the_added_Ru_where_the_state_has_unpaired_electrons": {"mean": 1.5, "standard_deviation": 0.04, "sites": 6}, "bonds_of_the_added_Ru": {"O": {"mean_number": 6.0, "mean_length_angstrom": 2.01}}, "formation_energy_in_r2scan_ev": {"mean": 8.87, "standard_deviation": 0.41, "sites": 6}}, {"charge": "−1", "sites_by_where_its_carriers_lie": {"on or beside the defect": 6}, "sites_where_it_is_the_lowest_of_the_charges_tried_somewhere_in_the_gap": 5, "sites_where_the_lowest_charge_is_unknown_as_one_has_no_energy": 1, "sites_by_unpaired_electrons": {"1": 5, "3": 1}, "sites_by_element_with_most_spin": {"Ru": 6}, "spin_on_the_added_Ru_where_the_state_has_unpaired_electrons": {"mean": 1.09, "standard_deviation": 0.64, "sites": 6}, "bonds_of_the_added_Ru": {"O": {"mean_number": 5.8, "mean_length_angstrom": 2.07}}, "formation_energy_in_r2scan_ev": {"mean": 11.05, "standard_deviation": 0.49, "sites": 6}}, {"charge": "−2", "sites_by_where_its_carriers_lie": {"on or beside the defect": 6}, "sites_where_it_is_the_lowest_of_the_charges_tried_somewhere_in_the_gap": 5, "sites_where_the_lowest_charge_is_unknown_as_one_has_no_energy": 1, "sites_by_unpaired_electrons": {"0": 4, "2": 2}, "sites_by_element_with_most_spin": {"Ru": 2}, "spin_on_the_added_Ru_where_the_state_has_unpaired_electrons": {"mean": 1.71, "standard_deviation": 0.04, "sites": 2}, "bonds_of_the_added_Ru": {"O": {"mean_number": 5.7, "mean_length_angstrom": 2.13}}, "formation_energy_in_r2scan_ev": {"mean": 13.8, "standard_deviation": 0.62, "sites": 6}}], "film": {"cells": 6, "atoms_in_a_cell": {"Hf": 36, "O": 72}, "atoms_of_all_its_cells_by_number_of_bonds_in_r2scan": {"Hf": {"5": 4, "6": 77, "7": 113, "8": 20, "9": 2}, "O": {"2": 9, "3": 265, "4": 152, "5": 6}}, "density_in_r2scan_rvv10_g_per_cm3": 9.64, "static_dielectric_constant_in_r2scan": 19.14, "electronic_dielectric_constant_in_r2scan": 4.52, "gap_in_hse06_ev": 5.62, "gap_in_r2scan_ev": 4.49, "cells_found_to_trap_one_hole_stably_with_nothing_added_in_hse06": "6 of 6", "level_of_that_hole_above_valence_edge_in_hse06_ev": {"mean": 1.0, "standard_deviation": 0.14, "sites": 6}, "cells_found_to_trap_one_electron_stably_with_nothing_added_in_hse06": "5 of 5", "level_of_that_electron_above_valence_edge_in_hse06_ev": {"mean": 5.04, "standard_deviation": 0.13, "sites": 5}}, "run_times": ["a batch of r²SCAN relaxations in our DFT code, 179 runs (108 atoms): 16 to 966 s each on 16 vCPUs (AMD EPYC).", "a batch of HSE06 relaxations in our DFT code, 49 runs (108 atoms): 55 to 1,275 s each on 16 vCPUs (AMD EPYC).", "a batch of HSE06 single points in our DFT code, 6 runs (108 atoms): 844 to 3,581 s each on 16 vCPUs (AMD EPYC, Intel Xeon).", "a further HSE06 relaxation in our DFT code, 3 runs (108 atoms): 408 to 1,230 s each on 16 vCPUs (Intel Xeon).", "a further r²SCAN relaxation in our DFT code (108 atoms): 66 s on 16 vCPUs (Intel Xeon)."]}